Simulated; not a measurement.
{"material": "amorphous PTaO₅ on 4H-SiC", "family": "amorphous insulators on GaN and silicon carbide", "design": {"channel": "4H-SiC", "host": "P", "guest": "Ta", "share": 0.5, "nitrogen": 0}, "what": "one cell of amorphous PTaO₅", "formula": "Ta15O75P15", "method": "Quenched from the melt with the learned potential PET-MAD, which also gave the vibrations, and relaxed with its cell in r²SCAN (our DFT code). The gap with vibrations is from one snapshot, so its difference from the gap at rest is noisy. A gap is at Γ. It passes over one filled level for every 20 anions, and up to as many empty ones that are spread over fewer than ten atoms. The optical permittivity is from r²SCAN in VASP.", "check_against_measurements": {"summary": "Barriers for holes were compared with 18 photoemission values from three groups, mostly of simple oxides on GaN. A change of insulator within one group's values was 0.63 eV off, against 1.03 eV for predicting no change, but among the metal oxides alone it was hardly better than predicting no change. Barriers for electrons failed the same check (1.6 eV off, no better than no change), and oxynitrides, the interface's own dipole and the other properties are unchecked.", "properties": {"barrier for holes": {"bar": "missed, with an error in a change of 0.63 eV, where 0.5 was allowed and predicting no change gives 1.03", "least_change_taken_as_resolved": "0.65 eV"}}, "failed": {"barrier for electrons": "an error in a change of 1.63 eV, against a bar of 0.50 and 1.60 for predicting no change"}}, "known_limit": "Against 12 measured cases on GaN and SiC, ten of this method's conduction edges were within about 0.8 eV, as often high as low. MgO's was about 3 eV too low, and that of an oxide of Al and Ti 1.5 eV too high. So a change in the barrier for electrons between insulators was no better than predicting none.", "caveats": ["By our own rule, a cell is partly crystallised if its cations' strongest Bragg peak is over half a perfect crystal's. Glassy ones have 0.15 to 0.4 of it, and some lie between.", "The hybrid's gaps of these glasses can miss those of real films by about 2 eV either way. Silica's is 9.9 eV against a measured 8.9 (Afanas'ev and Stesmans, 2000), and MgO's barriers on GaN are 2.3 eV for holes and 0.1 for electrons, against a measured 1.2 and 2.8 (Supardan and colleagues, 2019)."], "quench_ps": 14.4, "partly_crystallised": false, "density_g_cm3": 4.623, "optical_permittivity_zz": 3.012, "gap_ev": {"r2scan": 3.814, "hse06": 4.814, "dielectric_dependent_pbe0": 6.375, "dielectric_dependent_pbe0_with_vibrations": 6.362}, "cations": {"P": {"anions_around": 4.0, "median_bond_angstrom": 1.54}, "Ta": {"anions_around": 5.8, "median_bond_angstrom": 1.985}}, "largest_force_left_ev_angstrom": 0.047, "structure_from_learned_potential": {"lattice_angstrom": [[11.726, 0.0, 0.0], [0.0, 11.726, 0.0], [0.0, 0.0, 11.726]], "sites_fractional": [["Ta", 0.282, 0.9887, 0.8342], ["O", 0.1962, 0.0293, 0.3678], ["Ta", 0.4373, 0.5238, 0.2166], ["O", 0.4967, 0.7017, 0.967], ["P", 0.4245, 0.8028, 0.7482], ["O", 0.0846, 0.2122, 0.379], ["O", 0.9737, 0.6294, 0.7806], ["Ta", 0.9064, 0.9687, 0.2905], ["O", 0.8831, 0.1119, 0.2235], ["O", 0.1525, 0.876, 0.5261], ["Ta", 0.8848, 0.679, 0.9233], ["O", 0.6343, 0.7983, 0.3735], ["O", 0.1354, 0.1365, 0.5552], ["O", 0.5729, 0.9918, 0.4449], ["O", 0.1078, 0.3673, 0.8543], ["O", 0.8842, 0.5179, 0.9635], ["O", 0.8084, 0.682, 0.0809], ["P", 0.5983, 0.3922, 0.8786], ["O", 0.2783, 0.3262, 0.9858], ["O", 0.7596, 0.6937, 0.825], ["O", 0.4303, 0.1248, 0.5059], ["Ta", 0.3798, 0.5878, 0.9165], ["O", 0.2401, 0.6889, 0.938], ["P", 0.1614, 0.7753, 0.9924], ["P", 0.1767, 0.8665, 0.647], ["O", 0.1794, 0.6677, 0.3937], ["Ta", 0.6724, 0.301, 0.6352], ["O", 0.6347, 0.1924, 0.5026], ["O", 0.6409, 0.8196, 0.0736], ["O", 0.3023, 0.8255, 0.3378], ["O", 0.496, 0.4021, 0.3162], ["O", 0.5042, 0.2788, 0.6611], ["O", 0.9971, 0.3297, 0.2142], ["O", 0.0359, 0.7355, 0.9773], ["P", 0.1045, 0.0934, 0.4345], ["O", 0.7964, 0.4484, 0.155], ["O", 0.0139, 0.6342, 0.564], ["Ta", 0.5377, 0.2888, 0.2032], ["P", 0.5189, 0.7521, 0.0892], ["O", 0.0508, 0.933, 0.2251], ["O", 0.9529, 0.7698, 0.3549], ["O", 0.4302, 0.2002, 0.1205], ["P", 0.8578, 0.4001, 0.4541], ["P", 0.8052, 0.4316, 0.0271], ["O", 0.1803, 0.8897, 0.9323], ["P", 0.2024, 0.4008, 0.7624], ["O", 0.8927, 0.518, 0.4116], ["O", 0.2138, 0.2696, 0.2053], ["P", 0.6721, 0.8978, 0.4368], ["O", 0.8211, 0.3226, 0.3539], ["O", 0.3622, 0.5581, 0.0663], ["O", 0.3505, 0.0812, 0.7207], ["O", 0.3982, 0.6803, 0.771], ["O", 0.2677, 0.028, 0.1514], ["Ta", 0.7126, 0.7595, 0.6748], ["O", 0.105, 0.2202, 0.0147], ["O", 0.7097, 0.882, 0.5627], ["O", 0.773, 0.9666, 0.3847], ["O", 0.1331, 0.4147, 0.6535], ["O", 0.7535, 0.4054, 0.5334], ["Ta", 0.1224, 0.3187, 0.5065], ["O", 0.656, 0.4122, 0.7608], ["O", 0.2666, 0.502, 0.8088], ["O", 0.9537, 0.3438, 0.5236], ["Ta", 0.276, 0.1831, 0.0908], ["P", 0.5445, 0.1217, 0.4424], ["O", 0.3459, 0.7132, 0.5246], ["O", 0.2841, 0.4701, 0.2333], ["O", 0.1108, 0.4378, 0.0539], ["O", 0.8308, 0.8445, 0.9659], ["O", 0.9908, 0.0271, 0.425], ["Ta", 0.0183, 0.6367, 0.3864], ["O", 0.1262, 0.4297, 0.3969], ["P", 0.7731, 0.8089, 0.0784], ["P", 0.1472, 0.3366, 0.9798], ["O", 0.5442, 0.6486, 0.1673], ["P", 0.3076, 0.7084, 0.4063], ["O", 0.2803, 0.2975, 0.7503], ["Ta", 0.8515, 0.2753, 0.1954], ["O", 0.3857, 0.6349, 0.3301], ["O", 0.3124, 0.8539, 0.682], ["O", 0.4337, 0.8354, 0.1264], ["Ta", 0.3679, 0.2139, 0.6316], ["O", 0.0474, 0.5667, 0.241], ["O", 0.1511, 0.9684, 0.7266], ["Ta", 0.1318, 0.4274, 0.2247], ["O", 0.4136, 0.887, 0.8516], ["O", 0.5259, 0.1601, 0.3218], ["O", 0.5428, 0.8163, 0.6987], ["O", 0.2845, 0.0981, 0.9399], ["O", 0.8906, 0.7819, 0.6603], ["O", 0.1094, 0.7636, 0.7052], ["O", 0.187, 0.7925, 0.1203], ["P", 0.9915, 0.7, 0.6721], ["O", 0.2834, 0.304, 0.5243], ["O", 0.8167, 0.8803, 0.1768], ["Ta", 0.2095, 0.9135, 0.2385], ["O", 0.7648, 0.2082, 0.6995], ["O", 0.4971, 0.4792, 0.8804], ["O", 0.6922, 0.6388, 0.5977], ["O", 0.6889, 0.4516, 0.9652], ["O", 0.5716, 0.275, 0.9095], ["O", 0.8524, 0.3088, 0.0209], ["O", 0.6871, 0.2461, 0.1791], ["O", 0.5164, 0.4163, 0.1113]]}, "structure_after_r2scan": {"lattice_angstrom": [[11.314, 0.165, -0.256], [0.165, 11.521, -0.251], [-0.256, -0.251, 12.078]], "sites_fractional": [["Ta", 0.2788, 0.9945, 0.8343], ["O", 0.2432, 0.0082, 0.3568], ["Ta", 0.4247, 0.5311, 0.2227], ["O", 0.4745, 0.7163, 0.9909], ["P", 0.4213, 0.8015, 0.7587], ["O", 0.1417, 0.2057, 0.3878], ["O", 0.9579, 0.6278, 0.7824], ["Ta", 0.9317, 0.9602, 0.3012], ["O", 0.899, 0.1077, 0.2326], ["O", 0.1327, 0.8626, 0.5401], ["Ta", 0.8626, 0.6816, 0.9236], ["O", 0.6767, 0.7874, 0.3613], ["O", 0.2093, 0.1009, 0.5494], ["O", 0.5882, 0.9869, 0.3987], ["O", 0.0987, 0.3738, 0.8453], ["O", 0.8746, 0.5176, 0.9646], ["O", 0.789, 0.6819, 0.0795], ["P", 0.5979, 0.3792, 0.8733], ["O", 0.2704, 0.3403, 0.9812], ["O", 0.7409, 0.702, 0.8182], ["O", 0.44, 0.1024, 0.4987], ["Ta", 0.3757, 0.5831, 0.9174], ["O", 0.2235, 0.6782, 0.9202], ["P", 0.152, 0.7762, 0.976], ["P", 0.1586, 0.8673, 0.6583], ["O", 0.1878, 0.663, 0.423], ["Ta", 0.6803, 0.2868, 0.6306], ["O", 0.6442, 0.1833, 0.4909], ["O", 0.6224, 0.8349, 0.1038], ["O", 0.2987, 0.7885, 0.3133], ["O", 0.4505, 0.3928, 0.3076], ["O", 0.5125, 0.2497, 0.6574], ["O", 0.9993, 0.3324, 0.2307], ["O", 0.0188, 0.7477, 0.9665], ["P", 0.1608, 0.08, 0.431], ["O", 0.7982, 0.4517, 0.1546], ["O", 0.0087, 0.6345, 0.5756], ["Ta", 0.5304, 0.2885, 0.2029], ["P", 0.4974, 0.7716, 0.1076], ["O", 0.0731, 0.9137, 0.2306], ["O", 0.9597, 0.7844, 0.3719], ["O", 0.4289, 0.2064, 0.105], ["P", 0.8582, 0.3974, 0.4502], ["P", 0.8067, 0.4284, 0.0317], ["O", 0.1763, 0.8905, 0.9236], ["P", 0.1995, 0.3904, 0.7563], ["O", 0.8907, 0.5197, 0.4213], ["O", 0.2197, 0.3008, 0.1962], ["P", 0.6932, 0.8943, 0.428], ["O", 0.809, 0.3276, 0.3472], ["O", 0.369, 0.544, 0.0587], ["O", 0.3633, 0.0667, 0.7267], ["O", 0.4148, 0.676, 0.7818], ["O", 0.2442, 0.0463, 0.1432], ["Ta", 0.6971, 0.7659, 0.6663], ["O", 0.0957, 0.2317, 0.0055], ["O", 0.6928, 0.887, 0.5557], ["O", 0.8041, 0.9653, 0.4039], ["O", 0.1303, 0.4134, 0.6478], ["O", 0.7623, 0.3953, 0.5369], ["Ta", 0.1418, 0.3394, 0.4905], ["O", 0.6617, 0.393, 0.7636], ["O", 0.2709, 0.4912, 0.8026], ["O", 0.9674, 0.331, 0.4997], ["Ta", 0.2638, 0.1935, 0.0854], ["P", 0.5478, 0.115, 0.4287], ["O", 0.3676, 0.7635, 0.5166], ["O", 0.2583, 0.5263, 0.2184], ["O", 0.088, 0.4485, 0.0473], ["O", 0.8007, 0.8479, 0.9778], ["O", 0.0346, 0.0309, 0.4196], ["Ta", 0.0197, 0.6438, 0.4034], ["O", 0.138, 0.4485, 0.3893], ["P", 0.7599, 0.813, 0.0911], ["P", 0.1362, 0.3489, 0.9704], ["O", 0.5107, 0.677, 0.192], ["P", 0.3186, 0.7076, 0.4149], ["O", 0.2705, 0.2771, 0.744], ["Ta", 0.8524, 0.2667, 0.1972], ["O", 0.3998, 0.6078, 0.3703], ["O", 0.2958, 0.8414, 0.7012], ["O", 0.4095, 0.8677, 0.1397], ["Ta", 0.3675, 0.1882, 0.6244], ["O", 0.0251, 0.5835, 0.2536], ["O", 0.139, 0.9808, 0.7281], ["Ta", 0.1159, 0.4475, 0.2125], ["O", 0.4142, 0.8872, 0.8613], ["O", 0.5125, 0.1676, 0.3195], ["O", 0.5313, 0.827, 0.6995], ["O", 0.2807, 0.1098, 0.9366], ["O", 0.8755, 0.7863, 0.6647], ["O", 0.0927, 0.7716, 0.722], ["O", 0.1906, 0.7854, 0.0988], ["P", 0.9786, 0.6993, 0.6823], ["O", 0.3018, 0.3115, 0.5328], ["O", 0.8224, 0.8796, 0.1859], ["Ta", 0.2399, 0.9032, 0.2158], ["O", 0.7804, 0.19, 0.6866], ["O", 0.4999, 0.4771, 0.875], ["O", 0.6769, 0.6397, 0.5915], ["O", 0.6851, 0.4359, 0.9673], ["O", 0.5621, 0.2635, 0.8991], ["O", 0.859, 0.3021, 0.0292], ["O", 0.6863, 0.2355, 0.1807], ["O", 0.5401, 0.4317, 0.1373]]}, "run_times": ["r²SCAN and HSE06 on the channel's crystal in our DFT code (8 atoms): 8 s on 16 vCPUs (Intel Xeon).", "melt, quench and vibrations of the glass with PET-MAD, 6 runs (105 atoms): 805 to 1,474 s each on 4 vCPUs (AMD EPYC, Intel Xeon).", "r²SCAN relaxation of the glass in our DFT code, 6 runs (105 atoms): 225 to 546 s each on 16 vCPUs (AMD EPYC, Intel Xeon).", "levels of the glass in our DFT code, once with HSE06 and twice with dielectric-dependent PBE0, 6 runs (105 atoms): 241 to 330 s each on 16 vCPUs (AMD EPYC).", "melt and quench of the insulator on the channel with PET-MAD, 10 runs (278 atoms): 673 to 1,725 s each on 16 vCPUs (AMD EPYC, Intel Xeon).", "r²SCAN relaxation of the stack in our DFT code, 10 runs (374 atoms): 181 to 528 s each on 16 vCPUs (AMD EPYC, Intel Xeon)."]}